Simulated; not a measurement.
{"fragment": "Al(CH3)2Cl", "formula": "AlC2H6Cl", "covered_by": "CH2CHCH2*, 3 in the cell, or 2.9 a nm²", "face": "IrAl(110)", "about": "Part of a network of reactions for the thermal atomic layer deposition of IrAl on itself. The slab was cut from the crystal at rev-vdW-DF2's lattice (a = 3.006 Å), and is 6.5 Å thick, with its lowest 50% of atoms held and Al and Ir outermost. In rev-vdW-DF2 it had the lowest surface energy, by only 1 to 3%, of 8 endings of 5 low-index faces that aren't polar, each in its smallest cell, at chemical potentials midway between those of the film's equilibria with its two neighbouring solids. In rev-vdW-DF2's tests of this slab with Cl, CO and an adatom, a finer k-mesh than the energies' moved an energy of adsorption by up to 0.04 eV (2.2%), a wider cell (where the site was the same) by 0.02 eV (1.0%), and more held layers by 0.08 eV (4.1%), where the percentages are of those energies' mean size.", "method": "Plane-wave PAW DFT in our DFT code. rev-vdW-DF2 made the structures and vibrations, from starts that learned potentials proposed, and r²SCAN+rVV10, optB88-vdW and RPBE are single points on those structures. optB88-vdW is close kin to rev-vdW-DF2, so their agreement shows little. RPBE has no dispersion, so it binds large fragments too weakly, to the slab and to each other. A star marks what is adsorbed. Energies are electronic, with no zero-point energy unless they say so. PET-MAD ran with D3 dispersion. The slab is Al32Ir32, with its lowest 32 atoms held, in a cell of 1.02 nm² by 25 Å, with a dipole correction. Its k-mesh is 2×2 shifted for structures and 3×3 for energies, which are extrapolated from a Gaussian smearing of 0.2 eV. Each energy had a search for lower electronic states. rev-vdW-DF2's also tested for a magnet, and the other methods have spin only where it found one. In a bond or a structure the slab's atoms are marked (s) and the layer's (l), and z is from the slab's highest atom under the layer alone. Atoms count as bonded within 1.22 times the sum of their covalent radii plus 0.1 Å, and hollows of different stacking aren't told apart. Wavenumbers are with the slab held still, so by the reduced mass the stretch of a bond to one of its atoms is too low, by up to about half where that atom is much the lighter. The layer is held still too, so the stretch of a heavy atom's bond to one of its light atoms can be several times too low. The layer's copies are spectators, and whatever the equation names is added to them. Every structure has that same count, which stay whole on the slab but are arranged anew, and its energy is taken against the layer alone, as its own search arranged it, which needn't be the lowest way. What is added can squeeze the spectators into the rest of a small cell, which can cost more than on a wide face at this coverage. Only a metal atom that is added, bare or in a complex, may bond to spectators, and not if one of its ligands is their like. Any other bond to one counts as another species, and so as another step. Whether such a layer would form, or last at a process's temperature, isn't tested here.", "the_layer_alone_in_rev-vdW-DF2": {"copies_by_their_bonds": {"C to 1 Ir (×3)": 3}}, "known_errors": ["Against 9 binding energies of H, O and small molecules on Ru, Rh and Ir, derived from measurements, the mean absolute error was 0.33 eV (29% of the mean size) in rev-vdW-DF2, 0.49 (43%) in r²SCAN+rVV10, 0.33 (29%) in optB88-vdW and 0.29 (25%) in RPBE. In rev-vdW-DF2, all of them were too strong. RPBE's error is mostly that of NH₃ and two alkanes, which it binds too weakly or not at all. In rev-vdW-DF2, 7 differences between them of over 0.2 eV (0.61 on average) were 25% off, and 100% had the right sign. So rev-vdW-DF2 missed our pass mark (0.2 eV and 25%, with differences under 50% off and 85% right in sign). Trends between faces are barely tested. No measured case had a halogen, a precursor or a large ligand, or was on Mo or a compound.", "In all 26 whole reactions that were checked against tabulated enthalpies (of metal halides, carbonyls and RuO₄), all four methods put the way from the gaseous precursor to the film too far uphill, by a mean 1.6 to 1.9 eV a molecule (47% to 57% of the mean size). Their spread doesn't show this error, and how it's shared among the steps is unknown.", "That check is of clean faces. Among spectators only two values were checked, water's binding among O on Ru and CO's barrier to burning among O on Rh (with 0.44 of a layer, against the measured 0.5), and the mean absolute error was 0.18 eV (20% of the mean size) in rev-vdW-DF2, 0.33 (37%) in r²SCAN+rVV10, 0.18 (21%) in optB88-vdW and 0.27 (30%) in RPBE. These are too few for a pass.", "A lower arrangement may exist. A fragment that is no step's reactant has seldom had such a start.", "Of 161 random states and tops on covered faces, a search twice as long from another seed found one lower by over 0.1 eV for 29 (18%), by 1.12 eV at most, and only a higher one for 25. It found one for 1 of the 2 that had none.", "In 14 random cases with no spin in the narrower cells, VASP's r²SCAN+rVV10 gave the saddles' heights over their two ends within 0.008 eV of this program's on average (1.0% of their mean size), and 0.04 eV at worst."], "search": "The learned potential PET-MAD relaxed 56 starts, and then 32 changes to the lowest. The starts brought the free molecule down onto the layer or into a hole in it, or took its poses from the clean face, so a lower form may lie behind a barrier. Some were set aside, as it broke up (4 starts). Another learned potential relaxed the lowest again. DFT relaxed 6 of the proposed structures.", "reaction": "Al(CH3)2Cl(g) → Al(CH3)2Cl*", "its_energy_eV": {"covered": {"rev-vdW-DF2": -1.76, "r²SCAN+rVV10": -2.12, "optB88-vdW": -1.73, "RPBE": -0.13, "range": "1.99 eV, 139% of their mean size (0.39 eV without RPBE)", "signs": "agree"}, "clean": {"rev-vdW-DF2": -1.93, "r²SCAN+rVV10": -2.2, "optB88-vdW": -1.87, "RPBE": -0.87}}, "rise_from_the_clean_face_eV": {"rev-vdW-DF2": 0.17, "r²SCAN+rVV10": 0.08, "optB88-vdW": 0.13, "RPBE": 0.74, "range": "0.66 eV, 236% of their mean size (0.09 eV without RPBE)", "signs": "agree"}, "entrance": "PET-MAD pressed the molecule through the layer onto the slab and lifted it off in several ways, and DFT relaxed only the highest point of the lowest one or two, with the height of its centre held and springs that keep its bonds from stretching far, which can raise it. A point whose layer then moved by over 0.8 Å is passed over, so the easiest way in may be lower. It lay 4.6 Å from the slab, and at -0.25 eV against the free molecule in rev-vdW-DF2. So no clear barrier over the gas was seen, but the potential may hide one further in.", "in_rev-vdW-DF2": {"bonded": "Al to 2 Al and 2 Ir; C to 1 Ir", "bonded_on_the_clean_face": "Al to 2 Al and 2 Ir; C to 1 Ir; Cl to 1 Al", "bonds_to_the_slab_Å": {"Al1–Ir(s)": [2.44, 2.82], "Al1–Al(s)": [3.01, 3.09], "C2–Ir(s)": [2.21]}, "own_bonds_Å": {"Al1–C2": 2.44, "Al1–H3": 1.98, "Al1–C6": 1.98, "Al1–Cl10": 2.23}, "bader_charge_e": 0.29, "bader_charges_e": {"Al1": 2.19, "C2": -0.28, "C6": -0.68, "Cl10": -0.82}, "work_function_eV": {"the_layer_alone": 3.97, "with_it": 4.39}, "wavenumbers_cm-1": "69 77 101 116 143 162 174 185 214 265 302 394 419 596 627 650 731 806 1168 1290 1364 1396 1400 1472 2846 2914 2984 2994 3008 3049", "to_the_nearest_spectators_Å": ["H4–H(l) 2.01", "Cl10–H(l) 2.44", "Cl10–H(l) 2.67"], "structure_Å": "Al1 0.00 0.00 2.06; C2 1.26 2.08 2.23; H3 0.73 1.55 3.06; H4 0.92 3.11 2.39; H5 2.31 2.03 2.53; C6 -1.37 0.31 3.46; H7 -0.91 0.43 4.46; H8 -2.04 -0.56 3.51; H9 -2.00 1.19 3.28; Cl10 1.64 -1.06 3.13; Al(s) -1.51 1.65 -0.08; Al(s) 2.03 -0.87 0.02; Ir(s) 1.12 1.65 0.07; Ir(s) -0.56 -0.77 -0.18; H(l) 2.12 4.72 2.47; H(l) 2.95 -3.03 2.54; H(l) 3.68 0.49 2.37"}, "run_times": ["a search for a fragment's layers with the learned potential PET-MAD (144 atoms): 3,051 s on 16 vCPUs (AMD EPYC).", "anneals by molecular dynamics, and relaxations with a learned potential, and not DFT (88 atoms): 95 s on one shared H100.", "relaxations with a learned potential, and not DFT, 2 runs (88 to 98 atoms): 1 to 2 s each on one shared H100.", "rev-vdW-DF2 relaxation of a slab in our DFT code, 11 runs (88 to 98 atoms): 88 to 379 s each on 16 vCPUs (AMD EPYC, Intel Xeon).", "rev-vdW-DF2 single point on a slab in our DFT code, with a search for lower electronic states, 6 runs (88 to 98 atoms): 20 to 689 s each on 16 vCPUs (AMD EPYC, Intel Xeon).", "a search for a fragment's poses with the learned potential PET-MAD (74 atoms): 494 s on 16 vCPUs (AMD EPYC).", "a search for a fragment's poses among spectators with the learned potential PET-MAD (98 atoms): 748 s on 16 vCPUs (AMD EPYC).", "r²SCAN+rVV10 single point on a slab in our DFT code, with a search for lower electronic states, 4 runs (88 to 98 atoms): 162 to 248 s each on 16 vCPUs (AMD EPYC, Intel Xeon).", "optB88-vdW single point on a slab in our DFT code, with a search for lower electronic states, 4 runs (88 to 98 atoms): 31 to 85 s each on 16 vCPUs (AMD EPYC, Intel Xeon).", "RPBE single point on a slab in our DFT code, with a search for lower electronic states, 4 runs (88 to 98 atoms): 39 to 53 s each on 16 vCPUs (AMD EPYC, Intel Xeon).", "rev-vdW-DF2 force constants of an adsorbate by finite differences in our DFT code, 2 runs (98 atoms): 300 to 365 s each on 16 vCPUs (AMD EPYC).", "rev-vdW-DF2 relaxation with a molecule's height held in our DFT code, with the learned potential PET-MAD choosing the steps, 2 runs (98 atoms): 129 to 362 s each on 16 vCPUs (Intel Xeon)."]}